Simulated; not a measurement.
{"formula": "Au5Zn2Al", "space_group": "Pbam", "property": "optical response and colour of a metal", "method": {"name": "r²SCAN", "program": "dft", "known_error": "In our tests on 21 metals, its reflectance near 633 nm missed the measured one by 4 percentage points in the median, but by 19 to 28 in copper, TiN and AuAl₂, and in an earlier test by 38 in VN."}, "notes": ["The spectrum is that of independent particles, without local fields or spin–orbit coupling. The free electrons' damping isn't calculated, but taken as 0.1 eV. The transitions between bands are smeared by 0.1 eV, and their lifetimes, which would smooth peaks and dips, are left out.", "A reflectance is a flat surface's at normal incidence, and the colour is that of its mirror reflection in daylight. They and ε are means over polarisations. The film is free-standing and has that mean ε, and the sunlight is AM1.5G. The sphere is far smaller than the wavelength, and a value for a range is a mean over photon energy.", "r²SCAN puts the filled d bands of Au too high, so any transitions from them begin too low, in a true metal by some tenths of an eV.", "The lowest plasmon is taken as the first energy at which ε₁ rises through zero with an ε₂ under 2, or under 5 if that zero is sharp."], "structure": {"cell": {"a": 5.592, "b": 10.968, "c": 4.238}, "sites": [["Au", "2a", 0, 0, 0], ["Au", "4g", 0.0904, 0.2664, 0], ["Au", "4h", 0.1836, 0.6039, 0.5], ["Zn", "4h", 0.1663, 0.8597, 0.5], ["Al", "2c", 0, 0.5, 0]], "relaxed_in": "r²SCAN", "starting_structure": "a calculated one from the Alexandria database"}, "values": {"unscreened_plasma_energy_of_free_electrons_eV": 7.64, "least_unscreened_plasma_energy_over_polarisations_eV": 7.3, "polarisation_of_plasmon_and_onset": "none, as they are those of the mean ε", "lowest_plasmon_eV": null, "interband_onset_eV": null, "reflectance_percent": {"450 nm": 70, "550 nm": 73, "633 nm": 74, "650 nm": 74}, "permittivity_at_633_nm": {"ε1": -17, "ε2": 18}, "interband_ε2": {"0.5 eV": 81, "0.75 eV": 30, "1 eV": 15, "1.25 eV": 18, "1.5 eV": 20, "2 eV": 16, "3 eV": 6.8, "5 eV": 4.0}, "plasmonic_quality_−ε1/ε2_at_633_nm": 0.95, "colour_CIELAB": {"L*": 88, "a*": 0, "b*": 2, "C*": 2}, "sunlight_absorbed_by_an_opaque_piece_percent": 22, "daylight_through_a_10_nm_film_percent": 24, "width_of_hyperbolic_range_eV": 0.0, "absorption_of_a_small_sphere_in_water_um2_per_um3": {"400 to 700 nm": 16, "700 to 1350 nm": 2.8}, "mean_interband_ε2_from_800_to_2500_nm": 27}, "ground_state": {"method": "r²SCAN", "program": "dft", "energy_above_hull_meV_per_atom": 18, "magnetic_order": "none"}, "notes_on_the_results": {"notes": ["The free electrons' plasma energy is 7.64 eV (7.3 along a, 7.6 along b and 8.0 along c). The mean ε₁ first rises through zero at 5.78 eV, but with an ε₂ of 4.2 that is too damped to count as a plasmon. With such a loss a zero counts only if its width is under a fifth of its energy, and this one's width is more than that energy. The mean ε has no plasmon up to 21 eV.", "Up to 8 eV, the mean ε₂ of the transitions between bands has a local peak of 20 at 1.5 eV. It is already over 1 at 0.3 eV, the lowest energy that is looked at, so no onset is given.", "At 633 nm, depending on the polarisation, it reflects 73% along a, 72% along b and 77% along c, a contrast of 5 points.", "The absorption of a small sphere of it in water has no strong, clear peak between 0.5 and 5 eV, but rises to 94 μm² per μm³ by 5 eV. The sphere's plasmon needs ε₁ near −3.5 and a small ε₂.", "From 5.76 eV to 6.12 eV, ε₁ is negative for one polarisation and positive for another, and that is the widest of several such stretches. But to count as hyperbolic it has to be larger in size than ε₂ in both, and no such range is 0.05 eV wide. Within that stretch it comes nearest at 5.96 eV, where ε is 0.14 + 4.3i along a, −0.06 + 4.2i along b and 0.08 + 4.3i along c."]}, "run_times": {"this_property": ["r²SCAN single point with independent-particle optics (16 atoms, 240 k-points, 120-point k-mesh for the optics, 204 bands, k·p interpolation between the k-points): 4.8 min on 4 vCPUs (Intel Xeon)."]}}